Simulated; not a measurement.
{"formula": "Hf2N2Se", "space_group": "P6_3/mmc", "property": "point defect", "of": {"defect": "Hf vacancy"}, "method": {"name": "r²SCAN supercell at one k-point, searched from several starting structures in PBEsol, corrected for its size, and set against HSE06's band edges", "program": "VASP 6.6.1, with our DFT code for the band edges and the permittivity, and pydefect 0.10.1 for the correction"}, "notes": ["Charges from +2 to −4 were calculated, in a supercell of 70 atoms whose images lie 9.6 Å apart. There, at one mean-value k-point, away from Γ, VASP relaxed 36 defect structures with PBEsol, and then, with r²SCAN, the best at each charge that the defect held. A relaxation stops, often at its first step in the second functional, once it is predicted to gain under 4 meV more in the first or 8 meV in the second, and that gain is counted. One that runs out of steps may have up to 50 meV left. The size correction (after Kumagai and Oba) uses a static permittivity of 18 to 28 by axis.", "At a charge of −2 or above, the vacancy's holes can bond the anions around it in many ways. So further starting structures brought those anions together, or moved one towards the empty site. The most promising new structures, if any, were also relaxed in r²SCAN, and count where it finds them clearly lower. A still lower one isn't ruled out.", "N₂ is taken as no richer than at 1000 K and 1 bar, and all else is at 0 K."], "caution": "Some of these results are doubtful; see the notes after them.", "values": {"host_band_gap_eV": 1.47, "stable_charges": null, "transition_levels": [{"charges": "-2/-3", "above_valence_band_eV": null, "below_conduction_band_eV": null}, {"charges": "-3/-4", "above_valence_band_eV": 0.62, "below_conduction_band_eV": 0.85}], "formation_energy_with_fermi_level_at_valence_band_top_eV": {"+2": 5.66, "0": 6.38, "-2": null, "-3": 7.74, "-4": 8.36}, "formation_energy_with_fermi_level_in_mid_gap_eV": 5.42, "growth_for_these_energies": {"favours_the_defect": "most", "chemical_potentials_from_elements_at_0_K_eV": {"Hf": -3.39}, "in_equilibrium_with": ["N₂ gas at 1000 K and 1 bar", "solid HfSe₂ from the Materials Project"]}, "opposite_growth": {"chemical_potentials_from_elements_at_0_K_eV": {"Hf": -1.05}, "in_equilibrium_with": ["solid HfSe₂ from the Materials Project", "solid HfN from OQMD"], "adds_to_formation_energy_eV": 2.33}, "unpaired_electrons": {"-3": 1, "-4": 0}, "capture_of_a_carrier": {"charge_before": -3, "captures": "electron", "zero_phonon_line_eV": 0.85, "relaxation_energy_eV": 0.52, "mean_phonon_energy_meV": 43, "huang_rhys_factor": 12.2, "classical_barrier_to_nonradiative_capture_eV": 0.05, "emission_peak_if_radiative_eV": null, "emission_width_at_300_K_eV": null}}, "structure": {"cell": {"a": 3.616, "c": 13.185}, "sites": [["Hf", "4f", "1/3", "2/3", 0.0981], ["N", "4f", "1/3", "2/3", 0.5659], ["Se", "2b", 0, 0, 0.25]], "relaxed_in": "r²SCAN", "starting_structure": "a calculated one from the Open Quantum Materials Database"}, "ground_state": {"method": "r²SCAN", "program": "our DFT code", "energy_above_hull_meV_per_atom": 0, "magnetic_order": "none"}, "notes_on_the_results": {"notes": ["Aligned by the mean electrostatic potential, HSE06's valence-band top lies 0.32 eV below r²SCAN's, and its conduction-band bottom 0.20 eV above r²SCAN's, whose gap is 0.95 eV with the supercell's settings. These values leave out spin–orbit coupling, which narrows the ground state's gap by 0.04 eV. Unless it is said below, a deep level stays put while those edges move, so its depth changes by that edge's shift.", "At a charge of −4, its 4 nearest N (at first 2.13 to 2.16 Å away) move about 0.2 Å outwards. At a charge of −3, with one unpaired electron and 54% of the atoms' spin on one N, its 4 nearest N (at first 2.13 to 2.16 Å away) move about 0.2 Å outwards. At a charge of 0, one Se atom nearby moves 2.0 Å towards the site, and then has 2 N at 1.99 Å. At a charge of +2, one Se atom nearby moves 3.1 Å, into the empty site, and then has 4 N at 1.87 to 2.08 Å.", "At a charge of −3 the defect can capture an electron from the conduction-band bottom, which frees 0.85 eV. The atoms then move, by 2.3 amu^½ Å in mass-weighted distance, and give 0.52 eV to phonons, so the emission peaks at 0.32 eV. Of that relaxation, 0.14 eV is the correction for the cell's size, mostly for the ions' polarisation beyond it. The motion and its forces are only those within the cell. By the forces that set off that motion, the phonons' mean energy is 43 meV, and so the Huang–Rhys factor is 12. That makes the band 0.35 eV wide at half its height in the cold, and 0.43 eV at 300 K. The two states' parabolas cross 0.05 eV up, which is the classical barrier to capture without light. Any error in HSE06's gap passes into these energies. Stiff modes rule the phonons' mean energy, so the Huang–Rhys factor is a lower bound. By these energies so much of what the capture frees goes to phonons that it would hardly give light, so its peak and width are only for information. In our tests in GaN, this method's emission peaks were 0.15 to 0.9 eV too low.", "These further numbers aren't settled. By r²SCAN's own states, at +2, +1, 0, −1, −2, −3 and −4, (−2/−3) lies 0.40 eV inside the valence band, (0/−3) lies 0.45 eV above the valence-band top and the metastable (−1/−2) lies 0.49 eV above the valence-band top.", "Whether a charge more positive than −2 is stable isn't known, since that turns on an energy that this method can't give.", "These numbers aren't settled, and are only for information. The charges that came out stable are +2, 0, −3 and −4. With the Fermi level at the valence-band top, the formation energy came out at 6.64 eV at a charge of +1 and 7.61 eV or less at −2. A bound isn't a run's energy, but that of the next charge with a weakly bound carrier added. Counted from the valence-band top, the runs put the level (+2/0) at 0.36 eV and the level (0/−3) at 0.45 eV.", "The size correction reaches 2.2 eV, so the energy at a charge of −4 is less sure. At a charge of +2 it has in effect become Se on Hf's site beside a vacancy of Se. No barrier to that change was calculated, so a plain vacancy may persist, with other levels. Only the nearest neighbours are listed, so longer bonds may be left out.", "The remaining notes are on the crystal's structure and ground state.", "An estimate puts this formula's other structure higher. It rests on a stored DFT result in VASP's r²SCAN+rVV10, shifted by a fit to the scale of our DFT code's r²SCAN. Only the shift depends on a structure that a learned potential relaxed.", "At its size, the gap in r²SCAN is typically 20 to 40% too narrow, by our tests, and can be under half the real one."], "on_the_method": {"known_error": "This sort of defect wasn't checked systematically, but donors' levels deeper than 0.1 eV were 0.4 eV from measured ones on average, and anion vacancies' 0.6 eV; formation energies were 0.5 eV off for Schottky and Frenkel pairs, nearly all in halides, and a like calculation of neutral oxygen vacancies was 0.8 eV off."}}, "run_times": {"this_property": ["Our DFT code, r²SCAN single point (10 atoms, 98 k-points): 5 s on 4 vCPUs (AMD EPYC).", "Our DFT code, HSE06 single point with band energies (10 atoms, 128 k-points, bands at 1 k-point): 47 s on 16 vCPUs (AMD EPYC).", "Our DFT code, r²SCAN single point with band energies (10 atoms, 192 k-points, bands at 4 k-points): 5 s on 4 vCPUs (AMD EPYC).", "Our DFT code, r²SCAN DFPT Γ-point phonons, permittivity and Born charges with their ground state (10 atoms, 128 k-points, further k-points of its own for the field's response): 25 s on 16 vCPUs (AMD EPYC).", "pydefect, finite-size charge corrections, 39 runs: 2 to 4 s each on 4 vCPUs, summing to 1.8 min.", "Its runs, timed or not, include those on the perfect crystal, and any on an element, but not those behind its hull of competing phases."]}}